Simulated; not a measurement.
{"formula": "Al2TeSe2", "space_group": "I4_1md", "property": "surface energy and band edges", "of": {"face": "(1 0 1)", "terminations": ["half a plane of Al, with Te at 0.78 Å beneath it as cut", "half a plane of Al, with 3 Se at 1.48 Å beneath it as cut"]}, "method": {"name": "r²SCAN+rVV10 on a slab, with HSE06 for the band edges that are marked so", "program": "dft", "known_error": "We haven't tested such a face's values against measurement."}, "notes": ["The cut leaves half of one plane on each side, and a face that ends in a whole plane can have very different values.", "The cut breaks 3.2 Al–Se (2.41 to 2.44 Å) and 1.1 Al–Te (2.57 Å) bonds per nm², for the two new faces together.", "The slab's two sides differ, so its energy and stress are their means, and any pair of numbers is in the order of the terminations.", "The slab is bare and stoichiometric. A learned potential (PET-OMat) chose its cut and starting positions, from which r²SCAN+rVV10 relaxed it, with its middle held. A reconstruction may have been missed.", "The remaining notes are on the crystal's structure and ground state.", "The gap in r²SCAN+rVV10 is typically 20 to 30% too narrow, by our tests.", "With spin–orbit coupling a gap in r²SCAN+rVV10 is usually too narrow, so it needn't be nearer the real one than the gap without."], "caution": "Some of these results are doubtful; see the notes after them.", "structure": {"cell": {"a": 7.27, "c": 10.669}, "sites": [["Al", "8b", 0, 0.2213, 0], ["Te", "4a", 0, 0, 0.6017], ["Se", "8b", 0, 0.25, 0.2249]], "relaxed_in": "r²SCAN+rVV10", "starting_structure": "a calculated one, made by putting other elements into a structure from the Materials Project or the Crystallography Open Database and relaxing it with the learned potential PET-OMat", "slab": {"atoms": 80, "thickness_A": 24.0, "surface_cell": {"a": 7.41, "b": 12.67, "gamma": 91.2}}}, "values": {"mean_surface_energy_J_per_m2": 0.66, "ionisation_energy_eV": null, "electron_affinity_eV": null, "mean_tensile_surface_stress_averaged_over_directions_N_per_m": -0.1, "outer_atoms_move_out_from_slab_middle_A": [{"Al": -1.2}, {"Al": -0.99}]}, "ground_state": {"method": "r²SCAN+rVV10", "program": "dft", "energy_above_hull_meV_per_atom": 0, "magnetic_order": "none"}, "notes_on_the_results": {"notes": ["Once relaxed, the slab seems to have an electric field inside, which tilts its levels from one face to the other. So its levels are unreliable, and aren't given as values.", "Relaxing forms new Al–Te bonds of 2.59 Å in place of severed ones.", "It moves Al atoms by up to 1.7 Å, so the values are of a face that has rearranged, and may no longer end as it was cut.", "The surface energy isn't converged with thickness: a thinner slab gives 0.72 J/m².", "The slab has a gap of at most 0.2 eV, because its faces have states of their own or charge passes between them. Moments or a larger reconstruction could widen the gap and lower the energy.", "The values leave out spin–orbit coupling, which takes the crystal's gap from 2.89 to 2.77 eV, and can move both band edges.", "Another cut of this face gives 0.78 J/m², as the mean of its two sides.", "Another cut of this face, which the learned potential puts about as low or lower, wasn't calculated to the end or failed a check."]}, "run_times": {"this_property": ["The learned potential PET-OMat, first guess at the structure, which DFT may not use (10 atoms): 13 s on 4 vCPUs (AMD EPYC).", "The learned potential PET-OMat, screening and relaxations of candidate slabs, 3 runs (at most 128 atoms): from 88 s (1 face) to 6.8 min (12 faces) on 16 vCPUs (AMD EPYC), summing to 11 min.", "r²SCAN+rVV10 relaxation in a fixed cell, 2 runs (9 k-points, cell with vacuum): 5 s (30 atoms, 7 steps) and 5 s (40 atoms, 6 steps) on one H100 GPU.", "r²SCAN+rVV10 relaxation in a fixed cell, 8 runs (cell with vacuum): from 20 s (30 atoms, 9 k-points, 8 steps) to 10 min (80 atoms, 15 k-points, 12 steps) on 16 vCPUs, summing to 19 min.", "r²SCAN+rVV10 single point, 6 runs: from 11 s (10 atoms, 36 k-points) to 53 s (30 atoms, 9 k-points, cell with vacuum) on 4 vCPUs (Intel Xeon), summing to 2.5 min.", "r²SCAN+rVV10 single point, 16 runs: from 9 s (30 atoms, 6 k-points, cell with vacuum) to 6.5 min (80 atoms, 40 k-points, cell with vacuum) on 16 vCPUs, summing to 26 min.", "r²SCAN+rVV10 single point (20 atoms, 440 k-points): 7 s on one H100 GPU.", "r²SCAN+rVV10 single point with band energies, 4 runs (cell with vacuum): from 29 s (40 atoms, 9 k-points, bands at 20 k-points) to 3.6 min (80 atoms, 40 k-points, bands at 17 k-points) on 16 vCPUs (AMD EPYC), summing to 5.7 min.", "r²SCAN+rVV10 single point with band energies, 2 runs (10 atoms, bands at 1 k-point): 5 s (75 k-points) and 5 s (3×3×3 k-mesh) on 4 vCPUs (AMD EPYC 9R45).", "HSE06 single point with band energies (10 atoms, 75 k-points, bands at 2 k-points): 18 s on 16 vCPUs (AMD EPYC).", "HSE06 single point, 3 runs (cell with vacuum): from 27 s (30 atoms, 4 k-points) to 9.1 min (60 atoms, 6 k-points) on 16 vCPUs, summing to 11 min.", "Together these used 19 vCPU-hours and 17 s of an H100.", "These runs were for 5 cuts of its faces together."]}}